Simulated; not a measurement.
{"material": "Ti₂Cu₃ on InAlAs₂(110)", "family": "metallic compounds on III–V and II–VI semiconductors", "design": {"semiconductor": "InAlAs2", "face": "(110)", "contact": "Ti2Cu3"}, "name": "Ti₂Cu₃ on InAlAs₂(110)", "semiconductor": "InAlAs2", "semiconductor_face": "(110)", "contact": "Ti2Cu3", "contact_structure": "relaxed from COD 1525232", "contact_space_group": "P4/nmm", "spin": "none, so any magnetic order is left out", "terminating_element": null, "segregated_element": null, "method": "Periodic cells of alternating semiconductor and contact, each with two interfaces and its own orientation of the contact, which takes the strain. The learned potential PET-MAD chose each cell's endings and arrangement. Our DFT code then relaxed all but the semiconductor's middle in r²SCAN (PAW, 480 eV). A barrier joins r²SCAN's Fermi level to the bulk's HSE06 band edges through the electrostatic potential in that middle, with spin–orbit coupling in the valence edge. It and the interface energy are means of the cell's two interfaces. The interface energy is against the bulk semiconductor and the strained contact, whose strain energy is the learned potential's, at the chemical potentials given, which are in the middle of any range that is left free, and against the pure element for any added atoms. That with no reservoir has each cell at the potentials that favour it least, of those that the two crystals allow with the difference between the two mixed elements held as given. A relaxation has settled once its forces are under 0.12 eV/Å and the next step promises under 0.03 eV, or once they are under 0.35 eV/Å and two steps have gained under 0.03 eV.", "check_against_measurements": {"summary": "This method failed its comparison with measurements on such contacts. Against 47 published barriers of cleanly laid contacts on III–V crystals, nearly all pure metals and two on an antimony-covered face, it was 0.30 eV off (root mean square), and 0.19 eV too low on average. The difference between two contacts on one crystal was 0.22 eV off, which is worse than the 0.17 eV of predicting none, though the difference between two semiconductors under one metal did beat that. These compounds, the ordered alloys and interface energies are unchecked. So these values are this method's, and aren't known to be a real contact's.", "properties": {}}, "notes": ["arsenic's chemical potential is against its layers as r²SCAN relaxed them, which lie much further apart than in grey arsenic", "every interface is clean and at 0 K; the search lets the outer 3 to 4 Å of each crystal mix, which for a reactive metal can take up most or all of the contact, as that may be only 11 Å thick", "the search is short and can miss the lowest arrangement, and the barriers have no image lowering or band bending", "the k-mesh is shifted to leave out the zone's centre, so states at a band's very edge aren't sampled; a negative barrier means that the Fermi level lies in the band, and its size is rough", "VASP supplied the band edges' small steps from the k-mesh to the true extrema, and the spin–orbit shift", "the two mixed elements' chemical potentials differ as the energies of formation of InAs and AlAs do, or as nearly as the contact allows", "InAlAs₂ is an ordered crystal, which stands for the alloy with equal parts"], "caution": "Some of these results are doubtful; see the notes after them.", "electron_barrier_eV": 0.16, "hole_barrier_eV": 1.2, "hse06_band_gap_eV": 1.36, "interface_energy_J_per_m2": 0.3, "interface_energy_with_no_reservoir_J_per_m2": 0.7, "values_are": "means over the cells", "cells_without_a_result": 0, "barrier_standard_error_eV": 0.2, "barrier_standard_error_is": "from the difference between a cell's two interfaces", "chemical_potentials_against_the_elements_eV": {"In": -0.37, "Al": -0.85, "As": -0.37, "Ti": -0.16, "Cu": -0.11}, "cells": [{"contact_face": "(001)", "contact_strains_percent": [6.4, -5.5], "area_angstrom2": 98.1, "formula": "Al21As48Cu60In24Ti61", "electron_barrier_eV": 0.22, "hole_barrier_eV": 1.14, "interface_energy_J_per_m2": 0.41, "rough_electron_barriers_at_the_semiconductors_upper_and_lower_faces_from_the_field_in_its_middle_eV": [-0.18, 0.61], "k_mesh": [4, 2, 1], "largest_force_eV_per_angstrom": 0.094, "relaxation_settled": true, "thickest_mixed_layer_angstrom": 1.0, "contact_atoms": 121, "contact_atoms_over_3.6_angstrom_from_the_semiconductors": 89, "structure_from_the_learned_potential": {"lattice_angstrom": [[0.0, 5.901, 0.0], [-16.622, 0.0, 0.0], [3.741, 1.999, 41.252]], "species": ["Cu", "Cu", "Cu", "Cu", "Cu", "Cu", "Cu", "Cu", "Cu", "Cu", "Ti", "Ti", "Ti", "Ti", "Ti", "Ti", "Ti", "Ti", "Ti", "Ti", "Ti", "Ti", "Ti", "Ti", "Ti", "Ti", "Ti", "Ti", "Ti", "Ti", "As", "As", "As", "Al", "As", "As", "As", "As", "In", "In", "In", "In", "Al", "Al", "Al", "Al", "As", "As", "As", "As", "As", "As", "As", "As", "In", "In", "In", "In", "Al", "As", "Al", "As", "Al", "As", "Al", "As", "As", "As", "As", "As", "In", "In", "In", "In", "Al", "As", "Al", "As", "Al", "As", "Al", "As", "As", "As", "As", "As", "In", "In", "In", "In", "Al", "As", "Al", "As", "Al", "As", "Al", "As", "As", "As", "As", "In", "As", "In", "In", "In", "Al", "Al", "As", "As", "As", "Al", "As", "Al", "Ti", "In", "In", "In", "As", "In", "As", "As", "As", "As", "Ti", "Ti", "Ti", "Ti", "Ti", "Ti", "Ti", "Ti", "Ti", "Ti", "Ti", "Ti", "Ti", "Ti", "Ti", "Ti", "Ti", "Ti", "Ti", "Ti", "Cu", "Cu", "Cu", "Cu", "Cu", "Cu", "Cu", "Cu", "Cu", "Cu", "Cu", "Cu", "Cu", "Cu", "Cu", "Cu", "Cu", "Cu", "Cu", "Cu", "Ti", "Ti", "Ti", "Ti", "Ti", "Ti", "Ti", "Ti", "Ti", "Ti", "Cu", "Cu", "Cu", "Cu", "Cu", "Cu", "Cu", "Cu", "Cu", "Cu", "Cu", "Cu", "Cu", "Cu", "Cu", "Cu", "Cu", "Cu", "Cu", "Cu", "Ti", "Ti", "Ti", "Ti", "Ti", "Ti", "Ti", "Ti", "Ti", "Ti", "Cu", "Cu", "Cu", "Cu", "Cu", "Cu", "Cu", "Cu", "Cu", "Cu"], "cartesian_positions_angstrom": [[-1.752, 3.275, -15.284], [-1.758, 0.315, -15.275], [-15.031, 3.225, -15.28], [-15.029, 0.315, -15.273], [-5.047, 3.276, -15.065], [-5.05, 0.272, -15.065], [-11.791, 3.209, -15.114], [-11.796, 0.297, -15.108], [-8.421, 3.238, -15.004], [-8.414, 0.266, -14.996], [-3.264, 4.748, -13.697], [-0.087, 4.737, -13.991], [-3.281, 1.812, -13.821], [-0.066, 1.797, -13.934], [-13.501, 4.691, -13.797], [-10.175, 4.682, -13.68], [-10.179, 1.749, -13.634], [-13.498, 1.759, -13.696], [-6.716, 1.765, -13.655], [-6.702, 4.682, -13.546], [-4.868, 0.343, -12.072], [-15.3, 0.195, -12.095], [-15.266, 3.295, -12.093], [-8.498, 0.215, -11.875], [-4.771, 3.165, -11.874], [-11.996, 0.142, -11.893], [-1.483, 0.423, -12.116], [-1.446, 3.294, -12.038], [-11.952, 3.288, -11.868], [-8.538, 3.223, -11.847], [-10.276, 1.624, -10.996], [-13.706, 1.682, -10.99], [-6.653, 1.707, -10.979], [-6.513, 4.679, -10.705], [-3.121, 4.872, -10.952], [0.101, 4.728, -10.072], [-8.508, 4.932, -9.435], [-12.322, 4.809, -9.454], [-2.81, 1.811, -9.936], [-14.484, 3.364, -8.997], [-10.359, 3.211, -8.881], [-4.906, 3.624, -8.732], [-4.241, 5.841, -7.215], [-0.058, 5.78, -7.484], [-8.165, 6.004, -7.234], [-12.469, 5.97, -7.268], [-14.612, 1.355, -7.303], [-6.142, 1.492, -7.378], [-2.13, 1.247, -7.4], [-10.339, 1.316, -7.172], [-12.467, 4.554, -5.194], [-8.311, 4.554, -5.194], [-4.156, 4.554, -5.194], [0.0, 4.554, -5.194], [-14.545, 2.951, -5.194], [-10.389, 2.951, -5.194], [-6.233, 2.951, -5.194], [-2.078, 2.951, -5.194], [-12.467, 0.0, -3.117], [-14.545, 1.348, -3.117], [-8.311, 0.0, -3.117], [-10.389, 1.348, -3.117], [-4.156, 0.0, -3.117], [-6.233, 1.348, -3.117], [0.0, 0.0, -3.117], [-2.078, 1.348, -3.117], [-12.467, 4.554, -1.039], [-8.311, 4.554, -1.039], [-4.156, 4.554, -1.039], [0.0, 4.554, -1.039], [-14.545, 2.951, -1.039], [-10.389, 2.951, -1.039], [-6.233, 2.951, -1.039], [-2.078, 2.951, -1.039], [-12.467, 0.0, 1.039], [-14.545, 1.348, 1.039], [-8.311, 0.0, 1.039], [-10.389, 1.348, 1.039], [-4.156, 0.0, 1.039], [-6.233, 1.348, 1.039], [0.0, 0.0, 1.039], [-2.078, 1.348, 1.039], [-12.467, 4.554, 3.117], [-8.311, 4.554, 3.117], [-4.156, 4.554, 3.117], [0.0, 4.554, 3.117], [-14.545, 2.951, 3.117], [-10.389, 2.951, 3.117], [-6.233, 2.951, 3.117], [-2.078, 2.951, 3.117], [-12.467, 0.0, 5.194], [-14.545, 1.348, 5.194], [-8.311, 0.0, 5.194], [-10.389, 1.348, 5.194], [-4.156, 0.0, 5.194], [-6.233, 1.348, 5.194], [0.0, 0.0, 5.194], [-2.078, 1.348, 5.194], [-0.049, 4.405, 7.169], [-12.412, 4.459, 7.212], [-8.269, 4.594, 7.33], [-14.527, 2.941, 7.242], [-4.208, 4.639, 7.409], [-10.27, 2.928, 7.269], [-2.242, 2.926, 7.292], [-6.215, 2.95, 7.288], [-0.031, 6.097, 8.825], [-12.401, 6.111, 8.933], [-14.543, 1.303, 9.332], [-2.084, 1.299, 9.394], [-10.35, 1.385, 9.431], [-8.263, 5.845, 9.474], [-6.315, 1.544, 9.532], [-4.307, 5.903, 9.634], [-7.903, 2.299, 11.676], [-1.368, 2.325, 11.735], [-14.621, 2.306, 11.786], [-11.111, 2.302, 11.888], [-8.047, 5.129, 11.877], [-4.84, 2.367, 11.866], [-4.666, 5.281, 12.238], [-1.355, 5.261, 12.623], [-14.622, 5.243, 12.668], [-11.26, 5.257, 12.674], [-6.479, 3.818, 13.621], [-6.476, 0.773, 13.623], [-9.419, 0.772, 13.701], [-9.46, 3.758, 13.705], [-3.08, 3.754, 13.704], [-3.074, 0.865, 13.704], [-12.93, 3.709, 13.753], [-16.324, 3.709, 13.746], [-12.942, 0.862, 13.765], [-16.313, 0.866, 13.758], [-4.712, 5.259, 15.376], [-11.251, 5.235, 15.397], [-1.382, 5.246, 15.375], [-14.635, 5.235, 15.406], [-4.735, 2.303, 15.416], [-7.929, 2.286, 15.463], [-11.229, 2.281, 15.486], [-1.403, 2.298, 15.509], [-14.632, 2.291, 15.537], [-7.95, 5.233, 15.588], [-3.068, 3.8, 16.831], [-3.062, 0.8, 16.831], [-12.94, 0.795, 16.844], [-12.933, 3.783, 16.845], [-16.336, 0.802, 16.848], [-16.339, 3.785, 16.849], [-6.282, 3.767, 16.9], [-6.29, 0.824, 16.9], [-9.619, 3.752, 16.891], [-9.609, 0.822, 16.891], [-4.67, 5.25, 18.121], [-1.393, 5.246, 18.09], [-14.654, 5.241, 18.092], [-11.274, 5.246, 18.112], [-7.942, 5.239, 18.178], [-4.645, 2.292, 18.121], [-1.4, 2.296, 18.108], [-14.652, 2.295, 18.116], [-11.296, 2.286, 18.122], [-7.941, 2.297, 18.141], [-6.286, 3.765, 19.525], [-3.023, 3.774, 19.494], [-16.345, 3.772, 19.462], [-12.977, 3.772, 19.455], [-9.619, 3.765, 19.493], [-6.29, 0.823, 19.524], [-3.022, 0.815, 19.494], [-16.343, 0.818, 19.461], [-12.98, 0.814, 19.454], [-9.615, 0.822, 19.494], [-4.65, 5.245, 20.915], [-1.386, 5.245, 20.872], [-14.675, 5.243, 20.813], [-11.292, 5.245, 20.822], [-7.934, 5.24, 20.885], [-4.641, 2.291, 20.916], [-1.39, 2.293, 20.87], [-14.674, 2.295, 20.814], [-11.297, 2.291, 20.823], [-7.936, 2.296, 20.885], [-6.278, 3.764, 22.162], [-3.023, 3.772, 22.158], [-16.364, 3.77, 22.084], [-12.986, 3.77, 22.041], [-9.603, 3.767, 22.086], [-6.284, 0.819, 22.16], [-3.024, 0.814, 22.157], [-16.36, 0.82, 22.082], [-12.986, 0.818, 22.04], [-9.6, 0.818, 22.088], [-4.657, 5.244, 23.593], [-1.378, 5.251, 23.53], [-14.672, 5.247, 23.401], [-11.292, 5.243, 23.397], [-7.95, 5.238, 23.508], [-4.652, 2.289, 23.595], [-1.38, 2.291, 23.527], [-14.673, 2.296, 23.403], [-11.292, 2.298, 23.399], [-7.952, 2.293, 23.511], [-6.321, 3.755, 24.95], [-2.995, 3.767, 24.96], [-16.334, 3.776, 24.815], [-12.978, 3.773, 24.709], [-9.63, 3.765, 24.802], [-6.339, 0.812, 24.941], [-3.008, 0.813, 24.981], [-16.323, 0.826, 24.831], [-12.963, 0.827, 24.694], [-9.633, 0.813, 24.793]]}, "structure_relaxed_in_r2scan": {"lattice_angstrom": [[0.0, 5.901, 0.0], [-16.622, 0.0, 0.0], [3.738, 1.975, 41.194]], "species": ["Cu", "Cu", "Cu", "Cu", "Cu", "Cu", "Cu", "Cu", "Cu", "Cu", "Ti", "Ti", "Ti", "Ti", "Ti", "Ti", "Ti", "Ti", "Ti", "Ti", "Ti", "Ti", "Ti", "Ti", "Ti", "Ti", "Ti", "Ti", "Ti", "Ti", "As", "As", "As", "Al", "As", "As", "As", "As", "In", "In", "In", "In", "Al", "Al", "Al", "Al", "As", "As", "As", "As", "As", "As", "As", "As", "In", "In", "In", "In", "Al", "As", "Al", "As", "Al", "As", "Al", "As", "As", "As", "As", "As", "In", "In", "In", "In", "Al", "As", "Al", "As", "Al", "As", "Al", "As", "As", "As", "As", "As", "In", "In", "In", "In", "Al", "As", "Al", "As", "Al", "As", "Al", "As", "As", "As", "As", "In", "As", "In", "In", "In", "Al", "Al", "As", "As", "As", "Al", "As", "Al", "Ti", "In", "In", "In", "As", "In", "As", "As", "As", "As", "Ti", "Ti", "Ti", "Ti", "Ti", "Ti", "Ti", "Ti", "Ti", "Ti", "Ti", "Ti", "Ti", "Ti", "Ti", "Ti", "Ti", "Ti", "Ti", "Ti", "Cu", "Cu", "Cu", "Cu", "Cu", "Cu", "Cu", "Cu", "Cu", "Cu", "Cu", "Cu", "Cu", "Cu", "Cu", "Cu", "Cu", "Cu", "Cu", "Cu", "Ti", "Ti", "Ti", "Ti", "Ti", "Ti", "Ti", "Ti", "Ti", "Ti", "Cu", "Cu", "Cu", "Cu", "Cu", "Cu", "Cu", "Cu", "Cu", "Cu", "Cu", "Cu", "Cu", "Cu", "Cu", "Cu", "Cu", "Cu", "Cu", "Cu", "Ti", "Ti", "Ti", "Ti", "Ti", "Ti", "Ti", "Ti", "Ti", "Ti", "Cu", "Cu", "Cu", "Cu", "Cu", "Cu", "Cu", "Cu", "Cu", "Cu"], "cartesian_positions_angstrom": [[-1.77, 3.283, -15.252], [-1.77, 0.312, -15.239], [-15.053, 3.232, -15.253], [-15.053, 0.317, -15.248], [-5.046, 3.257, -15.036], [-5.056, 0.295, -15.03], [-11.81, 3.203, -15.116], [-11.82, 0.312, -15.113], [-8.443, 3.236, -15.005], [-8.425, 0.277, -14.996], [-3.287, 4.754, -13.663], [-0.1, 4.743, -13.948], [-3.281, 1.82, -13.784], [-0.088, 1.805, -13.908], [-13.5, 4.703, -13.795], [-10.205, 4.702, -13.712], [-10.198, 1.753, -13.654], [-13.517, 1.761, -13.704], [-6.746, 1.762, -13.638], [-6.723, 4.692, -13.587], [-4.901, 0.355, -12.021], [-15.293, 0.184, -12.088], [-15.271, 3.315, -12.08], [-8.52, 0.195, -11.892], [-4.783, 3.165, -11.888], [-12.0, 0.112, -11.886], [-1.437, 0.439, -12.069], [-1.432, 3.301, -12.017], [-11.957, 3.309, -11.91], [-8.569, 3.251, -11.914], [-10.289, 1.64, -11.007], [-13.708, 1.683, -10.988], [-6.708, 1.753, -10.928], [-6.547, 4.611, -10.62], [-3.123, 4.886, -10.934], [0.115, 4.758, -10.006], [-8.537, 4.98, -9.408], [-12.3, 4.816, -9.426], [-2.779, 1.849, -9.937], [-14.459, 3.364, -9.028], [-10.337, 3.203, -8.907], [-4.806, 3.614, -8.74], [-4.24, 5.843, -7.24], [-0.042, 5.792, -7.513], [-8.159, 6.03, -7.214], [-12.46, 5.978, -7.265], [-14.599, 1.362, -7.306], [-6.148, 1.514, -7.383], [-2.125, 1.259, -7.385], [-10.336, 1.319, -7.165], [-12.467, 4.554, -5.194], [-8.311, 4.554, -5.194], [-4.156, 4.554, -5.194], [0.0, 4.554, -5.194], [-14.545, 2.951, -5.194], [-10.389, 2.951, -5.194], [-6.233, 2.951, -5.194], [-2.078, 2.951, -5.194], [-12.467, 0.0, -3.117], [-14.545, 1.348, -3.117], [-8.311, 0.0, -3.117], [-10.389, 1.348, -3.117], [-4.156, 0.0, -3.117], [-6.233, 1.348, -3.117], [0.0, 0.0, -3.117], [-2.078, 1.348, -3.117], [-12.467, 4.554, -1.039], [-8.311, 4.554, -1.039], [-4.156, 4.554, -1.039], [0.0, 4.554, -1.039], [-14.545, 2.951, -1.039], [-10.389, 2.951, -1.039], [-6.233, 2.951, -1.039], [-2.078, 2.951, -1.039], [-12.467, 0.0, 1.039], [-14.545, 1.348, 1.039], [-8.311, 0.0, 1.039], [-10.389, 1.348, 1.039], [-4.156, 0.0, 1.039], [-6.233, 1.348, 1.039], [0.0, 0.0, 1.039], [-2.078, 1.348, 1.039], [-12.467, 4.554, 3.117], [-8.311, 4.554, 3.117], [-4.156, 4.554, 3.117], [0.0, 4.554, 3.117], [-14.545, 2.951, 3.117], [-10.389, 2.951, 3.117], [-6.233, 2.951, 3.117], [-2.078, 2.951, 3.117], [-12.467, 0.0, 5.194], [-14.545, 1.348, 5.194], [-8.311, 0.0, 5.194], [-10.389, 1.348, 5.194], [-4.156, 0.0, 5.194], [-6.233, 1.348, 5.194], [0.0, 0.0, 5.194], [-2.078, 1.348, 5.194], [-0.014, 4.42, 7.182], [-12.392, 4.507, 7.251], [-8.263, 4.605, 7.307], [-14.488, 2.945, 7.268], [-4.163, 4.632, 7.374], [-10.273, 2.94, 7.279], [-2.187, 2.91, 7.324], [-6.2, 2.982, 7.261], [0.005, 6.138, 8.835], [-12.324, 6.14, 9.031], [-14.498, 1.321, 9.365], [-2.065, 1.302, 9.429], [-10.27, 1.443, 9.446], [-8.199, 5.866, 9.446], [-6.276, 1.577, 9.461], [-4.314, 5.894, 9.589], [-8.012, 2.215, 11.58], [-1.424, 2.304, 11.822], [-14.638, 2.308, 11.822], [-11.154, 2.276, 11.929], [-8.05, 5.069, 11.788], [-4.908, 2.315, 11.838], [-4.719, 5.221, 12.059], [-1.419, 5.231, 12.599], [-14.644, 5.228, 12.6], [-11.267, 5.231, 12.602], [-6.498, 3.804, 13.608], [-6.5, 0.71, 13.594], [-9.396, 0.724, 13.651], [-9.441, 3.76, 13.666], [-3.2, 3.739, 13.667], [-3.199, 0.804, 13.671], [-12.945, 3.683, 13.737], [-16.348, 3.687, 13.725], [-12.956, 0.838, 13.756], [-16.347, 0.835, 13.743], [-4.778, 5.222, 15.429], [-11.243, 5.21, 15.38], [-1.445, 5.213, 15.372], [-14.665, 5.208, 15.393], [-4.785, 2.269, 15.404], [-7.956, 2.255, 15.428], [-11.243, 2.258, 15.436], [-1.463, 2.268, 15.432], [-14.669, 2.268, 15.5], [-7.959, 5.205, 15.559], [-3.093, 3.75, 16.81], [-3.091, 0.786, 16.81], [-12.958, 0.768, 16.788], [-12.952, 3.757, 16.789], [-16.384, 0.773, 16.79], [-16.384, 3.757, 16.792], [-6.338, 3.72, 16.898], [-6.34, 0.81, 16.899], [-9.634, 3.726, 16.851], [-9.628, 0.795, 16.854], [-4.698, 5.219, 18.122], [-1.424, 5.217, 18.051], [-14.678, 5.216, 18.034], [-11.3, 5.217, 18.067], [-7.978, 5.216, 18.164], [-4.671, 2.267, 18.111], [-1.412, 2.269, 18.067], [-14.679, 2.268, 18.063], [-11.324, 2.263, 18.08], [-7.993, 2.268, 18.126], [-6.321, 3.736, 19.5], [-3.036, 3.747, 19.463], [-16.362, 3.748, 19.412], [-13.007, 3.748, 19.401], [-9.654, 3.74, 19.455], [-6.323, 0.801, 19.501], [-3.036, 0.791, 19.463], [-16.361, 0.79, 19.41], [-13.007, 0.787, 19.402], [-9.654, 0.794, 19.458], [-4.674, 5.221, 20.885], [-1.39, 5.222, 20.841], [-14.7, 5.222, 20.777], [-11.331, 5.218, 20.789], [-7.968, 5.218, 20.86], [-4.656, 2.269, 20.888], [-1.395, 2.27, 20.839], [-14.696, 2.268, 20.778], [-11.338, 2.271, 20.791], [-7.979, 2.271, 20.856], [-6.305, 3.736, 22.12], [-3.027, 3.753, 22.111], [-16.367, 3.744, 22.044], [-13.024, 3.749, 22.003], [-9.645, 3.748, 22.049], [-6.312, 0.802, 22.119], [-3.03, 0.789, 22.11], [-16.368, 0.801, 22.044], [-13.015, 0.795, 22.001], [-9.645, 0.794, 22.05], [-4.672, 5.221, 23.536], [-1.38, 5.229, 23.493], [-14.694, 5.231, 23.376], [-11.327, 5.22, 23.369], [-7.982, 5.214, 23.467], [-4.662, 2.267, 23.543], [-1.388, 2.269, 23.487], [-14.69, 2.269, 23.38], [-11.326, 2.277, 23.37], [-7.989, 2.274, 23.467], [-6.337, 3.731, 24.895], [-3.007, 3.751, 24.919], [-16.344, 3.747, 24.781], [-13.013, 3.754, 24.682], [-9.674, 3.747, 24.764], [-6.363, 0.796, 24.876], [-3.01, 0.787, 24.935], [-16.35, 0.813, 24.82], [-12.98, 0.804, 24.67], [-9.662, 0.792, 24.749]]}}, {"contact_face": "(001)", "contact_strains_percent": [-0.2, -5.5], "area_angstrom2": 73.6, "formula": "Al18As40Cu64In18Ti57", "electron_barrier_eV": 0.1, "hole_barrier_eV": 1.26, "interface_energy_J_per_m2": 0.2, "depth_of_the_deepest_atom_whose_bonding_differs_from_the_bulks_angstrom": 3.9, "k_mesh": [4, 2, 1], "largest_force_eV_per_angstrom": 0.093, "relaxation_settled": true, "thickest_mixed_layer_angstrom": 1.1, "contact_atoms": 121, "contact_atoms_over_3.6_angstrom_from_the_semiconductors": 99, "structure_from_the_learned_potential": {"lattice_angstrom": [[0.0, 5.901, 0.0], [-12.467, 0.0, 0.0], [4.139, -1.221, 48.039]], "species": ["Cu", "Cu", "Cu", "Cu", "Cu", "Cu", "Cu", "Cu", "Ti", "Ti", "Ti", "Ti", "Ti", "Ti", "Ti", "Ti", "Ti", "Ti", "Ti", "Ti", "Ti", "Ti", "Ti", "Ti", "As", "As", "As", "As", "In", "Ti", "In", "In", "Al", "As", "Al", "Al", "As", "As", "As", "As", "As", "In", "In", "In", "Al", "Al", "Al", "As", "As", "As", "As", "As", "As", "In", "In", "In", "Al", "As", "Al", "As", "Al", "As", "As", "As", "As", "In", "In", "In", "Al", "As", "Al", "As", "Al", "As", "As", "As", "As", "In", "In", "In", "Al", "As", "Al", "As", "Al", "As", "As", "As", "As", "In", "In", "In", "Al", "Al", "Al", "As", "As", "As", "As", "As", "As", "Ti", "Ti", "Ti", "Ti", "Ti", "Ti", "Ti", "Ti", "Cu", "Cu", "Cu", "Cu", "Cu", "Cu", "Cu", "Cu", "Cu", "Cu", "Cu", "Cu", "Cu", "Cu", "Cu", "Cu", "Ti", "Ti", "Ti", "Ti", "Ti", "Ti", "Ti", "Ti", "Ti", "Ti", "Ti", "Ti", "Ti", "Ti", "Ti", "Ti", "Cu", "Cu", "Cu", "Cu", "Cu", "Cu", "Cu", "Cu", "Cu", "Cu", "Cu", "Cu", "Cu", "Cu", "Cu", "Cu", "Ti", "Ti", "Ti", "Ti", "Ti", "Ti", "Ti", "Ti", "Cu", "Cu", "Cu", "Cu", "Cu", "Cu", "Cu", "Cu", "Cu", "Cu", "Cu", "Cu", "Cu", "Cu", "Cu", "Cu", "Ti", "Ti", "Ti", "Ti", "Ti", "Ti", "Ti", "Ti", "Cu", "Cu", "Cu", "Cu", "Cu", "Cu", "Cu", "Cu"], "cartesian_positions_angstrom": [[-11.944, 0.987, -19.037], [-8.812, 0.984, -19.038], [-11.942, 3.941, -19.036], [-8.814, 3.942, -19.037], [-5.616, 1.006, -18.887], [-2.67, 1.004, -18.888], [-5.616, 3.932, -18.882], [-2.67, 3.934, -18.882], [-10.376, 2.458, -17.611], [-7.29, 5.412, -17.551], [-0.995, 5.414, -17.549], [-7.274, 2.46, -17.522], [-1.014, 2.461, -17.521], [-10.376, 5.411, -17.549], [-4.144, 5.425, -17.304], [-4.142, 2.47, -17.238], [-8.898, 3.915, -15.727], [-8.907, 0.98, -15.722], [-11.854, 3.917, -15.727], [-11.85, 0.983, -15.721], [-5.904, 0.957, -15.576], [-2.386, 0.957, -15.574], [-2.39, 3.989, -15.572], [-5.899, 3.988, -15.566], [-4.145, 2.472, -14.545], [-4.144, 5.41, -14.181], [-7.694, 5.376, -13.875], [-0.592, 5.372, -13.873], [-10.38, 2.553, -13.64], [-10.374, 5.527, -13.557], [-0.864, 2.5, -13.526], [-7.429, 2.491, -13.526], [-4.148, 0.204, -11.693], [-10.379, 1.1, -11.382], [-0.128, 5.798, -11.34], [-8.167, 5.796, -11.339], [-2.006, 1.473, -11.368], [-6.286, 1.469, -11.364], [-4.151, 4.714, -9.509], [-0.002, 4.463, -9.309], [-8.296, 4.462, -9.308], [-10.383, 2.881, -9.338], [-2.166, 3.019, -9.279], [-6.135, 3.016, -9.278], [-4.153, 5.896, -7.29], [-8.302, 5.89, -7.26], [-0.006, 5.89, -7.26], [-2.088, 1.343, -7.274], [-10.387, 1.309, -7.263], [-6.218, 1.342, -7.272], [-8.311, 4.554, -5.194], [-4.156, 4.554, -5.194], [0.0, 4.554, -5.194], [-10.389, 2.951, -5.194], [-6.233, 2.951, -5.194], [-2.078, 2.951, -5.194], [-8.311, 0.0, -3.117], [-10.389, 1.348, -3.117], [-4.156, 0.0, -3.117], [-6.233, 1.348, -3.117], [0.0, 0.0, -3.117], [-2.078, 1.348, -3.117], [-8.311, 4.554, -1.039], [-4.156, 4.554, -1.039], [0.0, 4.554, -1.039], [-10.389, 2.951, -1.039], [-6.233, 2.951, -1.039], [-2.078, 2.951, -1.039], [-8.311, 0.0, 1.039], [-10.389, 1.348, 1.039], [-4.156, 0.0, 1.039], [-6.233, 1.348, 1.039], [0.0, 0.0, 1.039], [-2.078, 1.348, 1.039], [-8.311, 4.554, 3.117], [-4.156, 4.554, 3.117], [0.0, 4.554, 3.117], [-10.389, 2.951, 3.117], [-6.233, 2.951, 3.117], [-2.078, 2.951, 3.117], [-8.311, 0.0, 5.194], [-10.389, 1.348, 5.194], [-4.156, 0.0, 5.194], [-6.233, 1.348, 5.194], [0.0, 0.0, 5.194], [-2.078, 1.348, 5.194], [-12.466, 4.47, 7.151], [-8.245, 4.549, 7.285], [-4.226, 4.554, 7.287], [-2.123, 2.97, 7.256], [-10.348, 2.965, 7.259], [-6.236, 2.805, 7.45], [-12.466, 5.942, 9.048], [-8.446, 6.021, 9.256], [-4.019, 6.027, 9.256], [-1.955, 1.431, 9.462], [-10.51, 1.427, 9.465], [-6.237, 1.233, 10.058], [-3.523, 4.127, 10.744], [-8.952, 4.126, 10.756], [-12.471, 4.164, 10.789], [-1.753, 5.777, 11.696], [-10.725, 5.775, 11.704], [-1.718, 2.671, 11.79], [-10.755, 2.67, 11.793], [-4.892, 2.581, 12.054], [-7.575, 2.576, 12.055], [-4.904, 5.704, 12.095], [-7.565, 5.704, 12.096], [-12.472, 1.226, 13.175], [-12.477, 4.245, 13.295], [-3.175, 1.218, 13.406], [-9.3, 1.219, 13.407], [-3.128, 4.215, 13.432], [-9.33, 4.212, 13.436], [-6.237, 4.134, 13.601], [-6.227, 1.25, 13.738], [-10.953, 2.69, 14.572], [-1.525, 2.684, 14.577], [-10.95, 5.708, 14.583], [-1.527, 5.714, 14.589], [-4.603, 2.732, 14.799], [-7.862, 2.72, 14.8], [-7.818, 5.649, 14.807], [-4.649, 5.638, 14.809], [-12.469, 1.24, 16.144], [-9.409, 1.236, 16.203], [-6.233, 1.244, 16.294], [-3.067, 1.236, 16.206], [-12.47, 4.19, 16.105], [-9.426, 4.191, 16.171], [-6.236, 4.18, 16.267], [-3.043, 4.191, 16.177], [-10.947, 2.72, 17.942], [-7.84, 2.718, 17.96], [-4.633, 2.719, 17.964], [-1.524, 2.719, 17.943], [-10.947, 5.66, 17.942], [-7.836, 5.658, 17.959], [-4.638, 5.658, 17.962], [-1.524, 5.662, 17.943], [-12.467, 1.243, 19.456], [-9.385, 1.24, 19.44], [-6.236, 1.243, 19.418], [-3.086, 1.24, 19.441], [-12.468, 4.193, 19.469], [-9.387, 4.194, 19.45], [-6.238, 4.19, 19.423], [-3.082, 4.194, 19.45], [-10.917, 2.715, 20.74], [-7.801, 2.716, 20.716], [-4.673, 2.717, 20.715], [-1.555, 2.714, 20.74], [-10.918, 5.671, 20.741], [-7.798, 5.67, 20.715], [-4.676, 5.669, 20.715], [-1.553, 5.672, 20.741], [-12.47, 1.244, 22.174], [-9.347, 1.243, 22.167], [-6.237, 1.244, 22.163], [-3.128, 1.243, 22.166], [-12.47, 4.194, 22.175], [-9.348, 4.194, 22.167], [-6.237, 4.194, 22.162], [-3.126, 4.195, 22.166], [-10.912, 2.719, 23.613], [-7.794, 2.719, 23.627], [-4.679, 2.72, 23.627], [-1.56, 2.718, 23.612], [-10.913, 5.67, 23.614], [-7.794, 5.669, 23.627], [-4.679, 5.668, 23.627], [-1.56, 5.67, 23.613], [-12.47, 1.244, 24.882], [-9.374, 1.244, 24.891], [-6.237, 1.244, 24.91], [-3.102, 1.244, 24.89], [-12.471, 4.195, 24.884], [-9.376, 4.195, 24.891], [-6.238, 4.195, 24.909], [-3.098, 4.195, 24.891], [-10.935, 2.72, 26.356], [-7.831, 2.722, 26.343], [-4.645, 2.722, 26.342], [-1.541, 2.719, 26.355], [-10.935, 5.672, 26.356], [-7.832, 5.67, 26.343], [-4.644, 5.669, 26.342], [-1.541, 5.673, 26.356], [-12.47, 1.248, 27.812], [-9.423, 1.247, 27.817], [-6.237, 1.243, 27.723], [-3.053, 1.246, 27.817], [-12.472, 4.195, 27.827], [-9.434, 4.194, 27.813], [-6.238, 4.195, 27.739], [-3.04, 4.194, 27.813]]}, "structure_relaxed_in_r2scan": {"lattice_angstrom": [[0.0, 5.901, 0.0], [-12.467, 0.0, 0.0], [4.141, -1.226, 47.937]], "species": ["Cu", "Cu", "Cu", "Cu", "Cu", "Cu", "Cu", "Cu", "Ti", "Ti", "Ti", "Ti", "Ti", "Ti", "Ti", "Ti", "Ti", "Ti", "Ti", "Ti", "Ti", "Ti", "Ti", "Ti", "As", "As", "As", "As", "In", "Ti", "In", "In", "Al", "As", "Al", "Al", "As", "As", "As", "As", "As", "In", "In", "In", "Al", "Al", "Al", "As", "As", "As", "As", "As", "As", "In", "In", "In", "Al", "As", "Al", "As", "Al", "As", "As", "As", "As", "In", "In", "In", "Al", "As", "Al", "As", "Al", "As", "As", "As", "As", "In", "In", "In", "Al", "As", "Al", "As", "Al", "As", "As", "As", "As", "In", "In", "In", "Al", "Al", "Al", "As", "As", "As", "As", "As", "As", "Ti", "Ti", "Ti", "Ti", "Ti", "Ti", "Ti", "Ti", "Cu", "Cu", "Cu", "Cu", "Cu", "Cu", "Cu", "Cu", "Cu", "Cu", "Cu", "Cu", "Cu", "Cu", "Cu", "Cu", "Ti", "Ti", "Ti", "Ti", "Ti", "Ti", "Ti", "Ti", "Ti", "Ti", "Ti", "Ti", "Ti", "Ti", "Ti", "Ti", "Cu", "Cu", "Cu", "Cu", "Cu", "Cu", "Cu", "Cu", "Cu", "Cu", "Cu", "Cu", "Cu", "Cu", "Cu", "Cu", "Ti", "Ti", "Ti", "Ti", "Ti", "Ti", "Ti", "Ti", "Cu", "Cu", "Cu", "Cu", "Cu", "Cu", "Cu", "Cu", "Cu", "Cu", "Cu", "Cu", "Cu", "Cu", "Cu", "Cu", "Ti", "Ti", "Ti", "Ti", "Ti", "Ti", "Ti", "Ti", "Cu", "Cu", "Cu", "Cu", "Cu", "Cu", "Cu", "Cu"], "cartesian_positions_angstrom": [[-11.941, 0.99, -18.995], [-8.816, 0.989, -18.995], [-11.939, 3.943, -18.996], [-8.818, 3.945, -18.995], [-5.671, 1.007, -18.89], [-2.619, 1.006, -18.889], [-5.669, 3.937, -18.895], [-2.621, 3.938, -18.895], [-10.379, 2.46, -17.575], [-7.295, 5.419, -17.497], [-0.995, 5.419, -17.499], [-7.285, 2.471, -17.494], [-1.006, 2.471, -17.493], [-10.379, 5.415, -17.552], [-4.146, 5.426, -17.401], [-4.145, 2.482, -17.293], [-8.927, 3.899, -15.721], [-8.93, 1.017, -15.721], [-11.831, 3.899, -15.722], [-11.828, 1.017, -15.72], [-5.856, 0.948, -15.588], [-2.436, 0.947, -15.588], [-2.435, 4.02, -15.567], [-5.855, 4.019, -15.568], [-4.145, 2.469, -14.589], [-4.146, 5.404, -14.139], [-7.684, 5.38, -13.87], [-0.606, 5.378, -13.866], [-10.379, 2.578, -13.567], [-10.377, 5.493, -13.506], [-0.873, 2.511, -13.551], [-7.42, 2.512, -13.551], [-4.149, 0.196, -11.723], [-10.383, 1.065, -11.328], [-0.138, 5.793, -11.363], [-8.163, 5.788, -11.365], [-2.016, 1.484, -11.386], [-6.284, 1.48, -11.385], [-4.152, 4.717, -9.498], [-0.005, 4.472, -9.307], [-8.298, 4.471, -9.307], [-10.385, 2.886, -9.352], [-2.162, 3.018, -9.299], [-6.141, 3.017, -9.299], [-4.153, 5.898, -7.303], [-8.302, 5.895, -7.275], [-0.006, 5.895, -7.275], [-2.09, 1.351, -7.271], [-10.387, 1.321, -7.261], [-6.217, 1.35, -7.271], [-8.311, 4.554, -5.194], [-4.156, 4.554, -5.194], [0.0, 4.554, -5.194], [-10.389, 2.951, -5.194], [-6.233, 2.951, -5.194], [-2.078, 2.951, -5.194], [-8.311, 0.0, -3.117], [-10.389, 1.348, -3.117], [-4.156, 0.0, -3.117], [-6.233, 1.348, -3.117], [0.0, 0.0, -3.117], [-2.078, 1.348, -3.117], [-8.311, 4.554, -1.039], [-4.156, 4.554, -1.039], [0.0, 4.554, -1.039], [-10.389, 2.951, -1.039], [-6.233, 2.951, -1.039], [-2.078, 2.951, -1.039], [-8.311, 0.0, 1.039], [-10.389, 1.348, 1.039], [-4.156, 0.0, 1.039], [-6.233, 1.348, 1.039], [0.0, 0.0, 1.039], [-2.078, 1.348, 1.039], [-8.311, 4.554, 3.117], [-4.156, 4.554, 3.117], [0.0, 4.554, 3.117], [-10.389, 2.951, 3.117], [-6.233, 2.951, 3.117], [-2.078, 2.951, 3.117], [-8.311, 0.0, 5.194], [-10.389, 1.348, 5.194], [-4.156, 0.0, 5.194], [-6.233, 1.348, 5.194], [0.0, 0.0, 5.194], [-2.078, 1.348, 5.194], [-12.468, 4.478, 7.146], [-8.248, 4.564, 7.3], [-4.223, 4.57, 7.303], [-2.126, 2.973, 7.28], [-10.347, 2.969, 7.282], [-6.235, 2.794, 7.506], [-12.465, 5.942, 9.07], [-8.452, 6.02, 9.314], [-4.018, 6.03, 9.321], [-1.958, 1.43, 9.434], [-10.504, 1.43, 9.438], [-6.241, 1.235, 10.078], [-3.494, 4.128, 10.798], [-8.976, 4.136, 10.806], [-12.47, 4.151, 10.763], [-1.712, 5.781, 11.758], [-10.766, 5.781, 11.763], [-1.699, 2.643, 11.791], [-10.775, 2.646, 11.791], [-4.89, 2.589, 12.097], [-7.59, 2.588, 12.104], [-4.895, 5.721, 12.111], [-7.57, 5.728, 12.114], [-12.47, 1.23, 13.219], [-12.474, 4.241, 13.287], [-3.169, 1.237, 13.422], [-9.31, 1.235, 13.423], [-3.155, 4.206, 13.429], [-9.314, 4.21, 13.431], [-6.239, 4.153, 13.597], [-6.23, 1.247, 13.739], [-10.94, 2.713, 14.57], [-1.535, 2.709, 14.572], [-10.931, 5.684, 14.578], [-1.545, 5.687, 14.576], [-4.627, 2.729, 14.794], [-7.845, 2.722, 14.797], [-7.82, 5.652, 14.8], [-4.651, 5.645, 14.799], [-12.47, 1.24, 16.122], [-9.411, 1.24, 16.193], [-6.236, 1.239, 16.292], [-3.064, 1.24, 16.195], [-12.471, 4.192, 16.117], [-9.418, 4.191, 16.185], [-6.237, 4.189, 16.272], [-3.054, 4.192, 16.187], [-10.95, 2.718, 17.945], [-7.842, 2.72, 17.974], [-4.632, 2.721, 17.976], [-1.523, 2.717, 17.946], [-10.95, 5.666, 17.944], [-7.84, 5.662, 17.973], [-4.634, 5.661, 17.975], [-1.523, 5.666, 17.945], [-12.469, 1.242, 19.467], [-9.391, 1.24, 19.45], [-6.237, 1.244, 19.426], [-3.085, 1.24, 19.451], [-12.471, 4.192, 19.469], [-9.391, 4.193, 19.452], [-6.239, 4.189, 19.433], [-3.082, 4.193, 19.454], [-10.918, 2.716, 20.734], [-7.804, 2.715, 20.705], [-4.672, 2.716, 20.705], [-1.555, 2.715, 20.734], [-10.92, 5.668, 20.735], [-7.8, 5.67, 20.703], [-4.676, 5.669, 20.703], [-1.554, 5.67, 20.735], [-12.47, 1.242, 22.158], [-9.352, 1.242, 22.149], [-6.238, 1.243, 22.136], [-3.124, 1.242, 22.149], [-12.471, 4.192, 22.156], [-9.351, 4.194, 22.147], [-6.238, 4.193, 22.138], [-3.123, 4.194, 22.147], [-10.914, 2.719, 23.61], [-7.797, 2.718, 23.608], [-4.678, 2.719, 23.608], [-1.561, 2.717, 23.61], [-10.916, 5.668, 23.611], [-7.795, 5.67, 23.608], [-4.68, 5.668, 23.608], [-1.559, 5.669, 23.61], [-12.471, 1.244, 24.852], [-9.371, 1.242, 24.847], [-6.237, 1.244, 24.852], [-3.106, 1.242, 24.847], [-12.472, 4.193, 24.852], [-9.371, 4.195, 24.846], [-6.238, 4.193, 24.853], [-3.103, 4.195, 24.846], [-10.931, 2.717, 26.321], [-7.819, 2.72, 26.288], [-4.657, 2.72, 26.288], [-1.546, 2.717, 26.321], [-10.931, 5.671, 26.322], [-7.817, 5.668, 26.288], [-4.659, 5.667, 26.287], [-1.545, 5.671, 26.322], [-12.471, 1.242, 27.787], [-9.386, 1.244, 27.736], [-6.237, 1.244, 27.666], [-3.091, 1.244, 27.736], [-12.472, 4.2, 27.77], [-9.397, 4.194, 27.741], [-6.239, 4.192, 27.675], [-3.078, 4.194, 27.742]]}}], "notes_on_the_results": {"notes": ["in cell 2 the two interfaces together are rich in the semiconductor's anions, as the search could choose among a face's endings and add atoms; a real contact with fewer to draw on could have another barrier", "at electron barriers under 0.08 eV the Fermi level is inside r²SCAN's own conduction band, whose electrons may hold the barrier up", "the search could add or remove atoms at the chemical potentials given, as if from a reservoir, and the interface energy includes what that gained; had the two crystals been their only source, with pure elements left over or the alloy's proportions shifted, the same cells would give 0.70 J/m², or less if those elements reacted in turn"]}, "run_times": ["structure search with the learned potential PET-MAD, 2 runs (197 to 214 atoms): 1,071 to 1,453 s each on 16 vCPUs (AMD EPYC).", "r²SCAN relaxation in our DFT code, 2 runs (197 to 214 atoms): 197 to 500 s each on 60 vCPUs (AMD EPYC, Intel Xeon).", "r²SCAN single point in our DFT code (214 atoms): 619 s on 60 vCPUs (AMD EPYC).", "r²SCAN single point in our DFT code (197 atoms): 219 s on 60 vCPUs (AMD EPYC)."]}